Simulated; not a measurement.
{"step": "COOH* → CO2* + H*", "face": "tetragonal MoSi₂(112)", "about": "Part of a network of reactions for the thermal atomic layer deposition of MoSi2 on itself. The slab was cut from the crystal at rev-vdW-DF2's lattice (a = 3.215, c = 7.867 Å), and is 8.3 Å thick, with its lowest 57% of atoms held and Si outermost. In rev-vdW-DF2 it had the lowest surface energy of 19 endings of 9 low-index faces that aren't polar, each in its smallest cell, at chemical potentials midway between those of the film's equilibria with its two neighbouring solids. In rev-vdW-DF2's tests of this slab with Cl, CO and an adatom, a finer k-mesh than the energies' moved an energy of adsorption by up to 0.02 eV (1.8%), a wider cell (where the site was the same) by 0.03 eV (2.3%), and more held layers by 0.09 eV (7.4%), where the percentages are of those energies' mean size. Its outer atoms shift off their symmetric places, in patterns that lie within 0.02 eV a cell of one another. The film is taken to be this form of the crystal, though it may grow in another, or be amorphous.", "method": "Plane-wave PAW DFT in our DFT code. rev-vdW-DF2 made the structures and vibrations, from starts that learned potentials proposed, and r²SCAN+rVV10, optB88-vdW and RPBE are single points on those structures. optB88-vdW is close kin to rev-vdW-DF2, so their agreement shows little, and RPBE has no dispersion, so it binds large fragments too weakly. A star marks what is adsorbed. Each fragment is alone in its cell on a clean face, where a film that grows is crowded and rough. Energies are electronic, with no zero-point energy unless they say so. The slab is Mo24Si60, with its lowest 48 atoms held, in a cell of 1.24 nm² by 25 Å, with a dipole correction. Its k-mesh is 2×2 shifted for structures and 3×3 for energies, which are extrapolated from a Gaussian smearing of 0.2 eV. Each energy had a search for lower electronic states. rev-vdW-DF2's also tested for a magnet, and the other methods have spin only where it found one. Wavenumbers are with the slab held still, so by the reduced mass the stretch of a bond to one of its atoms is too low, by up to about half where that atom is much the lighter. Reactants and products are each at their lowest found, and apart, from runs that aren't among those timed here. Atoms count as bonded within 1.22 times the sum of their covalent radii plus 0.1 Å, and hollows of different stacking aren't told apart.", "search": "The learned potential PET-MAD began 18 scans and 40 guesses with the bonds half made, and refined the lowest, which it also tried at 24 other places. Another learned potential climbed from 32 copies of the lowest tops. DFT tried 3 of the lowest paths, and a lower one may exist. Moves between sites and conformers are taken to be faster than the step. One calculator jumped between all these structures, which is the likely cause of any warning on its trajectory's energy.", "known_errors": ["Against 15 barriers of small molecules on Ru, Rh, Ir and NiAl, derived from measurements (three are those of functionals that match molecular beams, one of them RPBE), the mean absolute error was 0.41 eV (46% of the mean size) in rev-vdW-DF2, 0.50 (55%) in r²SCAN+rVV10, 0.35 (39%) in optB88-vdW and 0.16 (18%) in RPBE. On average rev-vdW-DF2 put the 7 from the gas 0.56 eV (77%) too low, the 5 splittings on the surface 0.29 eV (31%) too low and the 3 recombinations 0.28 eV (22%) too high. In rev-vdW-DF2, 29 differences between them of over 0.2 eV (0.87 on average) were 58% off, and 86% had the right sign. So rev-vdW-DF2 missed our pass mark (0.2 eV and 25%, with differences under 50% off and 85% right in sign). RPBE met it. Trends between faces are barely tested. No measured case had a halogen, a precursor or a large ligand, or was on Mo or a silicide.", "A random 162 steps were searched again on PET-MAD alone, about three times as hard and from another seed. In rev-vdW-DF2 its top was over 0.1 eV lower (about 14% of a typical barrier) in 24, and that much higher in 11. Only 10 of the lower ones were converged saddles that lead to the products, and those were at most 0.5 eV lower.", "As a test of the program alone, VASP made r²SCAN+rVV10 single points on the same structures for 1099 steps of smaller fragments without spin. Its barriers differed from our DFT code's by a mean 0.004 eV (0.6% of their mean size), and by at most 0.03."], "outcome": "The top is a saddle that was converged on DFT's forces, with a negative curvature along its mode. DFT relaxations from its two sides gave the structures before and after it. Those could stop at 0.05 eV/Å, so either may be a shelf and no true minimum.", "top_above_the_reactants_eV": {"rev-vdW-DF2": 0.18, "r²SCAN+rVV10": 0.22, "optB88-vdW": 0.17, "RPBE": 0.17, "range": "0.05 eV, 27% of their mean size (0.05 eV without RPBE)"}, "reaction_energy_eV": {"rev-vdW-DF2": -0.84, "r²SCAN+rVV10": -0.83, "optB88-vdW": -0.89, "RPBE": -0.83, "range": "0.06 eV, 7% of their mean size (0.06 eV without RPBE)", "signs": "agree"}, "rates": {"about": "By transition-state theory, at kT/h over the highest in free energy of the top and the two sides, with no tunnelling, diffusion or count of equivalent paths. Where two fragments meet, a constant is per site, and is to be multiplied by both coverages. The adsorbate's atoms vibrate harmonically on a rigid slab, with imaginary modes and those under 50 cm⁻¹ raised to that, which understates the entropy of what is loosely bound.", "°C": [200, 300, 400], "forward": {"rev-vdW-DF2_zero_point_change_to_the_top_eV": -0.15, "rev-vdW-DF2_prefactor_over_the_top_at_300_°C_per_s": "6.5e+12", "log10_rate_constant_per_s": {"rev-vdW-DF2": [12.5, 12.6, 12.7], "r²SCAN+rVV10": [12.0, 12.2, 12.4], "optB88-vdW": [12.5, 12.6, 12.7], "RPBE": [12.6, 12.7, 12.7], "range": [0.6, 0.5, 0.3], "range_without_RPBE": [0.5, 0.4, 0.3]}}, "backward": {"rev-vdW-DF2_zero_point_change_to_the_top_eV": -0.05, "rev-vdW-DF2_prefactor_over_the_top_at_300_°C_per_s": "1.2e+13", "log10_rate_constant_per_s": {"rev-vdW-DF2": [2.7, 4.6, 5.8], "r²SCAN+rVV10": [2.3, 4.2, 5.6], "optB88-vdW": [2.2, 4.2, 5.5], "RPBE": [2.9, 4.7, 6.0], "range": [0.7, 0.5, 0.5], "range_without_RPBE": [0.5, 0.4, 0.3]}}}, "in_rev-vdW-DF2": {"apart": {"COOH*": "O to 1 Si; C to 1 Mo and 1 Si", "H*": "H to 1 Si", "CO2*": "O to 1 Si (×2); C to 1 Mo and 1 Si"}, "along_the_path": {"before": {"eV_against_the_top_on_the_structures_mesh": -0.18, "parting_O3–H4_Å": 1.0, "bonded": "O to 1 Si; C to 1 Mo and 1 Si"}, "top": {"eV_against_the_top_on_the_structures_mesh": 0.0, "parting_O3–H4_Å": 1.28, "bonded": "O to 1 Si; C to 1 Mo and 1 Si; H to 1 Si"}, "after": {"eV_against_the_top_on_the_structures_mesh": -0.59, "parting_O3–H4_Å": 2.43, "bonded": "O to 1 Si; C to 1 Mo and 1 Si; H to 1 Si"}}, "at_the_top": {"bonds_to_the_slab_Å": {"O1–Si(s)": [1.73], "C2–Mo(s)": [2.3], "C2–Si(s)": [2.31], "H4–Si(s)": [1.74]}, "own_bonds_Å": {"O1–C2": 1.35, "C2–O3": 1.26}, "bader_charge_e": -1.07, "bader_charges_e": {"O1": -1.3, "C2": 1.13, "O3": -1.06, "H4": 0.17}, "work_function_eV": {"clean": 4.58, "with_it": 4.97}, "d_band_centre_of_the_bonded_atoms_when_clean_eV": -0.28, "largest_move_of_a_slab_atom_Å": 0.23, "wavenumbers_cm-1": "1226i 90 168 247 339 490 516 803 838 1070 1311 1495", "structure_Å": "O1 0.00 0.00 1.57; C2 0.86 0.98 1.22; O3 1.39 1.58 2.19; H4 2.25 2.37 1.67; Si(s) -0.34 -0.56 -0.03; Mo(s) 1.10 1.29 -1.05; Si(s) 3.00 2.88 0.19"}}, "run_times": ["a search for a fragment's poses with the learned potential PET-MAD (88 atoms): 916 s on 16 vCPUs (AMD EPYC).", "a search for a step's saddles with the learned potential PET-MAD (88 atoms): 2,067 s on 16 vCPUs (AMD EPYC).", "rev-vdW-DF2 search for a saddle and its ends in our DFT code, with the learned potential PET-MAD choosing the steps, 2 runs (88 atoms): 467 to 626 s each on 16 vCPUs (AMD EPYC).", "rev-vdW-DF2 relaxation of a slab in our DFT code (84 atoms): 23 s on 16 vCPUs (AMD EPYC).", "rev-vdW-DF2 single point on a slab in our DFT code, with a search for lower electronic states, 3 runs (84 to 88 atoms): 16 to 278 s each on 16 vCPUs (AMD EPYC).", "r²SCAN+rVV10 single point on a slab in our DFT code, with a search for lower electronic states, 2 runs (84 to 88 atoms): 92 to 206 s each on 16 vCPUs (AMD EPYC).", "optB88-vdW single point on a slab in our DFT code, with a search for lower electronic states, 2 runs (84 to 88 atoms): 29 to 48 s each on 16 vCPUs (AMD EPYC).", "RPBE single point on a slab in our DFT code, with a search for lower electronic states, 2 runs (84 to 88 atoms): 38 to 41 s each on 16 vCPUs (AMD EPYC).", "searches for saddles and their ends with a learned potential, and not DFT (88 atoms): 14 s on one shared H100.", "rev-vdW-DF2 force constants of an adsorbate by finite differences in our DFT code (88 atoms): 355 s on 16 vCPUs (AMD EPYC)."]}